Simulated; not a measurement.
{"formula": "PdIBr4", "space_group": "P-1", "property": "relaxed structure and formation energy", "method": {"name": "r²SCAN+rVV10", "program": "dft", "known_error": "On layered crystals in our tests, it missed measured formation enthalpies by 0.08 eV per atom and volumes by 1.9% on average. Its competing phases and elements may have used any of our builds. Put on one zero, their energies agreed within 0.13 meV per atom in nine of ten, but about one magnetic run in fifty ended in another state."}, "notes": ["A learned potential took the relaxation's first steps, and DFT finished it. No distortion of lower symmetry was looked for, except any that an order of spins or orbitals brings, so the crystal may be unstable against one.", "The values with spin–orbit coupling rest on a further run, with no atom moved and the spins started along c. All the others leave it out.", "The hull is built from a list of measured and predicted phases of these elements, in the same method. Most of those were relaxed by a learned potential and then loosely by DFT, which in a few left the potential's cell as it was.", "In our tests the cohesive energies of 22 transition metals missed by 0.4 eV per atom on average, and a compound carries its elements' errors in proportion.", "A label such as Br1 counts that element's sites, in the structure's order.", "Our list of phases has no other structure of this formula, so none was compared.", "Its gap is called direct or indirect in the zone of the magnetic cell, which is twice as large as the crystal's primitive cell and folds its bands.", "Without a U, the gap in r²SCAN+rVV10 of a compound with moments on an open d shell can be several times too narrow.", "r²SCAN+rVV10 can choose the wrong magnetic order, or give one to a crystal that really has none."], "caution": "Some of these results are doubtful; see the notes after them.", "values": {"formation_energy_eV_per_atom": -0.205, "energy_above_hull_meV_per_atom": 52, "cohesive_energy_eV_per_atom": 2.18, "band_gap_eV": 0.36, "gap_is_direct": false, "least_direct_gap_eV": 0.41, "density_g_per_cm3": 4.64, "volume_Å3_per_atom": 33.01, "magnetic_order": "antiferromagnetic", "kind_of_order_is_decided_in_this_method": false, "net_moment_μB_per_formula_unit": 0.0, "formation_energy_with_spin_orbit_eV_per_atom": -0.206, "band_gap_with_spin_orbit_eV": 0.35, "dimensions_of_bonding": 2, "is_polar": false, "nearest_neighbours_Å": {"Pd–Br": 2.47, "I–Br": 2.69}, "neighbours": {"Pd": "6 Br at 2.47 to 2.72 Å [PdBr₆ octahedron, angles 86 to 96°]", "I": "2 Br at 2.69 and 2.73 Å (170° apart)", "Br1": "1 Pd at 2.51 Å and 1 I at 2.69 Å (Pd–Br–I 107°)", "Br2": "2 Pd at 2.47 and 2.72 Å (94° apart)", "Br3": "1 Pd at 2.55 Å and 1 I at 2.73 Å (Pd–Br–I 98°)", "Br4": "2 Pd at 2.48 and 2.70 Å (93° apart)"}, "shortest_distances_of_other_pairs_Å": {"Pd–Pd": 3.76}, "lowest_mixture_of_other_formulas": [{"formula": "PdBr3", "space_group": "C2/c", "share_of_atoms": 0.667, "formation_energy_eV_per_atom": -0.351, "structure_is_by_analogy": true}, {"formula": "IBr", "space_group": "Cmcm", "share_of_atoms": 0.333, "formation_energy_eV_per_atom": -0.07, "structure_is_from": "the Materials Project"}], "energy_above_that_mixture_meV_per_atom": 52}, "structure": {"cell": {"a": 6.594, "b": 7.207, "c": 9.022, "alpha": 70.22, "beta": 79.82, "gamma": 82.84}, "sites": [["Pd", "2i", 0.2299, 0.4692, 0.1098], ["I", "2i", 0.1981, 0.8912, 0.339], ["Br", "2i", 0.0078, 0.3806, 0.7051], ["Br", "2i", 0.0967, 0.7307, 0.8832], ["Br", "2i", 0.3664, 0.2119, 0.3507], ["Br", "2i", 0.4499, 0.3116, 0.9266]], "relaxed_in": "r²SCAN+rVV10", "before_relaxation": {"source": "a calculated one from the Alexandria database", "space_group": "C2/c", "cell": {"a": 7.99, "b": 17.654, "c": 6.649, "beta": 90.47}, "sites": [["Pd", "4e", 0, 0.0546, 0.25], ["I", "4e", 0, 0.6551, 0.25], ["Br", "8f", 0.1786, 0.0484, 0.5653], ["Br", "8f", 0.1844, 0.1622, 0.096]]}}, "notes_on_the_results": {"notes": ["The crystal's relaxation began in space group C2/c with 12 atoms in the primitive cell, and didn't keep that symmetry.", "Through its 6 Br, Pd shares edges with 2 Pd. That count leaves out I.", "The strongest bonds, judged by their lengths, form layers, and the shortest contact between those is Br–Br at 3.53 Å.", "The formation energy is relative to fcc Pd (ferromagnetic in r²SCAN+rVV10, unlike the real metal; the moments lower that metal by about 10 meV per Pd atom), solid I₂ and solid Br₂.", "The magnetic order is undecided, since the lowest states are too close to rank with confidence.", "Spin–orbit coupling changes the gap by at most a third, and on average narrows the direct gaps by under a third of the least one, so the bands are taken not to be inverted by it."]}, "run_times": {"relaxation_and_ground_state": ["The learned potential PET-MAD, first guess at the structure, which DFT may not use (12 atoms): 12 s on 4 vCPUs (AMD EPYC).", "r²SCAN+rVV10 single point, 4 runs (12 atoms): from 7 s (32 k-points, light settings) to 14 s (32 k-points, spin-polarised, light settings) on 4 vCPUs (AMD EPYC), summing to 46 s.", "r²SCAN+rVV10 single point, 31 runs (spin-polarised): from 7 s (12 atoms, 48 k-points, light settings) to 70 s (48 atoms, 16 k-points, light settings) on 16 vCPUs (Intel Xeon), summing to 12 min.", "r²SCAN+rVV10 relaxation, 15 runs (spin-polarised): from 11 s (12 atoms, 48 k-points, 2 steps) to 14 min (48 atoms, 48 k-points, 15 steps) on 16 vCPUs, summing to 35 min.", "r²SCAN+rVV10 single point with band energies, 3 runs (24 atoms, spin-polarised): from 25 s (20 k-points, bands at 12 k-points) to 91 s (72 k-points, bands at 29 k-points) on 16 vCPUs, summing to 3.0 min.", "r²SCAN+rVV10+SOC single point with band energies, 2 runs (24 atoms, 20 k-points): 99 s (bands at 12 k-points) and 4.0 min (with a search for the band edges over many further k-points) on 16 vCPUs (Intel Xeon).", "Together these used 15 vCPU-hours."]}}